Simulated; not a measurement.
{"property": "adsorption energy beyond DFT", "adsorbate": "EtSH", "adsorbate_name": "ethanethiol", "adsorbate_formula": "C2H6S", "surface": "bare anatase TiO₂(101)", "series": ["Adsorption of H2S and the thiols, RSH, on bare anatase TiO₂(101), changing the group R", "Adsorption of ethyl compounds, EtX, on bare anatase TiO₂(101), changing the head group X", "Adsorption of EtSH on bare oxides, changing the oxide", "Adsorption of EtSH on bare TiO₂ and SrTiO₃, changing the form and face"], "definition": "The energy of the slab with one adsorbate, less those of the relaxed clean slab and the free adsorbate, so that a negative one means binding. It has no zero-point, thermal or spin–orbit term.", "slab": "The slab was cut from the bulk crystal, with 4 corrugated layers, of which the lowest is held. Its back is bare and relaxed. Its cell has 96 O and 48 Ti, and one adsorbate on one side, which is 0.86 per nm².", "structures": "A value beyond DFT is from single points on r²SCAN+rVV10's lattice and structures, and not at its own minimum. The structure with the adsorbate is the lowest found in which it stays whole, from poses that learned potentials proposed. Its S is bonded to 1 Ti of the surface.", "methods": {"RPA": "Exact exchange and the RPA's correlation on PBEsol's orbitals, with PAW, cutoffs of 570 eV for the orbitals and 200 eV for the response, and the DFT code's own corrections for that cutoff and for the mesh. It takes the whole slab, without spin, in a cell 28 Å high, with the Γ point, and the free adsorbate in a box. rSE adds renormalised single excitations.", "the functionals": "Plane-wave PAW DFT, with a dipole correction and Gaussian smearing of 0.01 eV, extrapolated to none. r²SCAN+rVV10 relaxed the slabs at a cutoff of 570 eV with the Γ point. rev-vdW-DF2, RPBE-D3, HSE06-D3 and ωB97M-V are self-consistent single points on those structures, at 510 eV (570 for ωB97M-V). D3 is the dftd3 library's, with zero damping for RPBE and Becke–Johnson damping for HSE06. The free adsorbate is in a box, at Γ, relaxed from a conformer that the learned potential OrbMol chose. The DFT code's cutoffs are the middle of a smooth edge, and its single points have its search for lower electronic states. The slab's runs have no spin, and that with the adsorbate was tested for a magnetic state."}, "known_errors": {"beyond DFT": "Against 13 measured energies of small molecules on bare TiO₂, RPA+rSE erred by 0.23 eV (29%) on average, nearly all by binding too strongly, which missed our marks; RPA erred by 0.06 eV (8%) on average, which met our marks; r²SCAN+rVV10 erred by 0.14 eV (18%) in the same cases. rSE can overshoot in bonds to a metal with an empty d shell. In 76 adsorptions on covalent faces, mostly weak ones (with a median of 0.4 eV), correcting a cluster to CCSD(T) moved RPA+rSE by 0.03 eV (6%) on average, and the RPA alone lay 0.09 eV (17%) from the result. In tests of convergence alone, a finer mesh or a higher response cutoff moved the RPA by 0.01 eV (1%) on average.", "the functionals": "Against 25 measured energies of small molecules on bare MgO, TiO₂ and ZnO, r²SCAN+rVV10 passed our check. It missed them by 0.12 eV on average (20% of their mean), always binding too strongly, and changes between like cases by 0.08 eV (23%). The other methods' errors in the energies were 9% in rev-vdW-DF2, 17% in RPBE-D3, 24% in HSE06-D3 and 19% in ωB97M-V. None of those adsorbates had S, so this case counts as unchecked. In 76 adsorptions of molecules on silicon and, less often, its oxide and nitride, mostly weak ones, the mean differences from our values corrected to CCSD(T) were 8% (0.05 eV) for r²SCAN+rVV10, 10% for rev-vdW-DF2, 12% for ωB97M-V, 15% for RPBE-D3 and 17% for HSE06-D3. In 70 random cases, two searches that were at least as thorough as this one differed by over 0.05 eV in five (by up to 1.2 eV, or about 50%), and in a sixth only one of them found a minimum with the molecule whole. So a lower structure is missed in a few per cent or more. In 25 cases, 1.3 to 2 times the area moved the energy by 0.02 eV on average (1%), and 0.19 at most. In 27 cases on nine crystalline faces, a slab half as thick again moved it by 0.01 eV on average (1%) and 0.08 at most, but on rutile TiO₂(110) the thickness moved it by up to 0.3 eV (12%)."}, "adsorption_energy_eV": {"RPA+rSE": -1.15, "RPA": -0.87, "r²SCAN+rVV10": -1.02, "rev-vdW-DF2": -0.89, "RPBE-D3": -0.89, "HSE06-D3": -1.11, "ωB97M-V": -1.0}, "agreement": "All the methods agree on the sign.", "parts_of_RPA+rSE_eV": {"without_correlation": 0.04, "RPA_correlation": -0.91, "single_excitations": -0.28}, "structure": {"about": "In Å, from the slab's nearest atom, with z along the outward normal.", "cell_ang": [[11.325, 0.0, 0.0], [0.0, 10.247, 0.0], [0.0, 0.0, 34.0]], "adsorbate": ["C 3.88 3.79 2.76", "C 3.40 2.38 2.46", "S 1.71 2.46 1.78", "H 4.90 3.75 3.15", "H 3.89 4.40 1.86", "H 3.24 4.27 3.50", "H 4.03 1.87 1.72", "H 3.36 1.77 3.36", "H 1.57 1.17 1.42"], "nearest_atoms_of_the_slab": ["O 0.00 0.00 0.00", "O 3.72 0.00 0.00", "O 5.63 5.10 0.02", "O 3.77 3.00 -0.65", "Ti 1.86 3.49 -0.72", "O 1.88 5.14 0.07", "O 1.86 1.57 -1.43", "O -0.05 3.00 -0.66", "Ti 3.74 1.17 -1.43", "Ti -0.03 1.17 -1.44", "Ti 5.64 3.50 -0.87", "O 5.64 1.54 -1.41", "O 1.86 -2.11 -0.63"]}, "run_times": ["the RPA on PBEsol's orbitals, in the DFT code, 2 runs (144 to 153 atoms): 79 to 87 s each on one H200.", "the RPA on PBEsol's orbitals, for the free adsorbate, in the DFT code (9 atoms): 20 s on one H200."]}